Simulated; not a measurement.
{"formula": "Fe3GaC", "space_group": "R-3m", "property": "altermagnetism and spin splitting", "method": {"name": "r²SCAN", "program": "dft", "known_error": "Its classing of a given order agreed with a second analysis for all 137 antiferromagnets in our tests, so it is as sure as the calculated order and structure."}, "notes": ["The remaining notes are on the crystal's structure and ground state.", "r²SCAN puts the magnetic metals Cr, Fe and Co too low in energy beside many of their compounds, so one that has been made can seem unstable, most of all where that element is among its competing phases.", "r²SCAN can give a metal moments that are too large, or that the real one lacks, and can choose the wrong order."], "values": {"is_altermagnet": false, "largest_spin_moment_within_a_sphere_μB": 2.29}, "structure": {"cell": {"a": 5.304, "c": 6.943}, "sites": [["Fe", "9d", 0.5, 0, 0.5], ["Ga", "3b", 0, 0, 0.5], ["C", "3a", 0, 0, 0]], "relaxed_in": "r²SCAN", "starting_structure": "a calculated one, made by putting other elements into a structure from the Materials Project or the Crystallography Open Database and relaxing it with the learned potential PET-OMat"}, "ground_state": {"method": "r²SCAN", "program": "dft", "energy_above_hull_meV_per_atom": 134, "magnetic_order": "antiferromagnetic"}, "notes_on_the_results": {"notes": ["In the calculated order, spins are parallel out to 2.65 Å, and opposed in all of the Fe–Fe pairs at 2.77 Å and in all at 3.84 Å. The real crystal's pattern can be another.", "It isn't an altermagnet, since a translation takes one spin's atoms to the other's, which makes the two spins' bands the same at every k-point. None of the orders that were searched is one.", "The remaining notes are on the crystal's structure and ground state.", "The crystal's relaxation began in space group Pm-3m with 5 atoms in the primitive cell, and didn't keep that symmetry."]}}